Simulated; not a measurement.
{"formula": "La2FeSbO7", "space_group": "Imma", "property": "band gap and magnetic moments under pressure", "method": {"name": "r²SCAN+U (U = 2.5 eV on Fe), from cells of slightly less and more volume with the shape and atoms relaxed, at 0 K", "program": "dft", "known_error": "In our tests of r²SCAN on nine mostly stiff crystals without moments, the gap's dE/d ln V was on average 1.0 eV from the measured one and its dE/dP 7 meV per GPa, though a soft crystal's error per GPa can be many times that, and those tests say nothing of a magnet's slopes."}, "notes": ["The slopes leave out spin–orbit coupling, which can change them.", "The remaining notes are on the crystal's structure and ground state.", "In our tests on oxides, the gap in r²SCAN with a U missed measured ones by 0.5 eV on average, and was about as often too wide as too narrow.", "r²SCAN+U can choose the wrong magnetic order, or give one to a crystal that really has none."], "structure": {"cell": {"a": 7.45, "b": 7.532, "c": 10.566}, "sites": [["La", "4a", 0, 0, 0], ["La", "4c", 0.25, 0.25, 0.25], ["Fe", "4d", 0.25, 0.25, 0.75], ["Sb", "4b", 0, 0, 0.5], ["O", "4e", 0, 0.25, 0.1262], ["O", "4e", 0, 0.25, 0.4282], ["O", "4e", 0, 0.25, 0.8298], ["O", "16j", 0.1957, 0.0422, 0.6241]], "relaxed_in": "r²SCAN+U (U = 2.5 eV on Fe)", "starting_structure": "a guess, made by putting other elements into another crystal's structure, and relaxing or resizing it with learned potentials"}, "values": {"gap_slope_with_pressure_meV_per_GPa": 8.1, "gap_slope_with_log_volume_eV": -1.39, "least_direct_gap_slope_with_log_volume_eV": -1.14, "log_moment_slope_with_log_volume": 0.03, "hydrostatic_bulk_modulus_GPa": 171}, "ground_state": {"method": "r²SCAN+U", "program": "dft", "energy_above_hull_meV_per_atom": 18, "band_gap_eV": 2.5, "band_gap_with_spin_orbit_eV": 2.49, "magnetic_order": "antiferromagnetic"}, "notes_on_the_results": {"notes": ["With 2% less and more volume (steps of 0.02 in ln V), and the shape and atoms relaxed, in the same magnetic order, the pressure changes by +3.57 and −3.26 GPa, which is a bulk modulus of 171 GPa. Each 1% of volume changes a by 0.31%, b by 0.34% and c by 0.35%.", "The r²SCAN+U gap changes by +25 meV when squeezed and by −30 meV when stretched, so dE/d ln V is −1.39 eV and dE/dP is 8.1 meV per GPa.", "The least direct gap changes by +21 meV when squeezed and by −25 meV when stretched, so its dE/d ln V is −1.14 eV and its dE/dP is 6.7 meV per GPa.", "The integral of the spin density's size, which is 0.43 μB per atom, changes by −0.06% when squeezed and by +0.06% when stretched, so d ln m/d ln V is 0.03."]}, "run_times": {"this_property": ["r²SCAN+U relaxation in a fixed cell, 6 runs (22 atoms, 5×5×5 k-mesh, spin-polarised): from 29 s (1 step) to 64 s (4 steps) on 16 vCPUs (AMD EPYC), summing to 4.9 min.", "r²SCAN+U single point with band energies, 3 runs (22 atoms, 5×5×5 k-mesh, bands at 27 k-points, spin-polarised): 23 to 35 s each on 16 vCPUs (AMD EPYC), summing to 87 s.", "Together these used 1.7 vCPU-hours."]}}